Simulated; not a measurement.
{"material": "amorphous Al₀.₈La₀.₂O₁.₅ on Ge", "family": "amorphous insulators on silicon, germanium and other cubic channels", "design": {"channel": "Ge", "host": "Al", "guest": "La", "share": 0.2, "nitrogen": 0}, "what": "one cell of amorphous Al₀.₈La₀.₂O₁.₅", "formula": "Al37La9O69", "method": "Quenched from the melt with the learned potential PET-MAD, which also gave the vibrations, and relaxed with its cell in r²SCAN (our DFT code). The gap with vibrations is from one snapshot, so its difference from the gap at rest is noisy. A gap is at Γ. It passes over one filled level for every 20 anions, and up to as many empty ones that are spread over fewer than ten atoms. Our DFT code is version 0.2.0, and VASP is version 6.6.1, in our patched build r10. PET-MAD gives forces in two ways, as the gradient of its energy and by a quicker direct prediction, which needn't agree with it. This cell was quenched with the gradient, and the glasses in the method's own check against measurements with the direct forces. The optical permittivity is from r²SCAN in VASP.", "check_against_measurements": {"summary": "This method failed its check, against internal photoemission from one group on 12 channels and photoemission from seven groups on silicon. Between channels, a change in the insulator's conduction edge over the channel's valence edge was 0.68 eV off (root mean square), where 0.5 was allowed and predicting no change gives 0.70. A change of insulator was 0.69 eV off for electrons, against 0.64, and 0.87 for holes, against 0.92. Without silica, both were about twice as far off as predicting no change. Against internal photoemission, the conduction edges of insulators other than silica lay 0.5 eV too low on silicon, on average, and 0.5 eV too high on germanium. Barriers for holes were 0.7 eV too high on average, and Al₂O₃'s and HfO₂'s on silicon 0.9 to 2.3 eV too high. Nine of the alloy channels weren't compared, SiGe among them. The channel's gap, which the barrier for electrons subtracts, is unchecked, as are the density, the permittivity and the bonds.", "properties": {}}, "caveats": ["By our own rule, a cell is partly crystallised if its cations' strongest Bragg peak is over half a perfect crystal's. Glassy ones have 0.15 to 0.4 of it, and some lie between.", "The hybrid's gaps of these glasses can miss those of real films by about 2 eV either way. Silica's is 9.9 eV against a measured 8.9 (Afanas'ev and Stesmans, 2000)."], "quench_ps": 13.8, "partly_crystallised": false, "density_g_cm3": 3.707, "optical_permittivity_zz": 2.963, "gap_ev": {"r2scan": 4.19, "hse06": 5.253, "dielectric_dependent_pbe0": 6.831, "dielectric_dependent_pbe0_with_vibrations": 6.698}, "cations": {"Al": {"anions_around": 4.459, "median_bond_angstrom": 1.792}, "La": {"anions_around": 7.0, "median_bond_angstrom": 2.518}}, "largest_force_left_ev_angstrom": 0.042, "structure_from_learned_potential": {"lattice_angstrom": [[11.482, 0.0, 0.0], [0.0, 11.482, 0.0], [0.0, 0.0, 11.482]], "sites_fractional": [["O", 0.8477, 0.0511, 0.2415], ["O", 0.0574, 0.9301, 0.7151], ["O", 0.8772, 0.5971, 0.9119], ["O", 0.6907, 0.8773, 0.1952], ["Al", 0.0921, 0.0748, 0.7309], ["Al", 0.0797, 0.9999, 0.9455], ["Al", 0.7545, 0.3664, 0.4109], ["Al", 0.3286, 0.5953, 0.3033], ["O", 0.0234, 0.471, 0.1412], ["La", 0.6855, 0.5599, 0.9481], ["O", 0.2982, 0.1106, 0.4141], ["Al", 0.2819, 0.0333, 0.5432], ["La", 0.0361, 0.565, 0.5015], ["O", 0.5204, 0.8376, 0.79], ["Al", 0.4936, 0.332, 0.9903], ["Al", 0.7156, 0.031, 0.1667], ["Al", 0.3847, 0.5151, 0.8201], ["O", 0.3904, 0.3712, 0.8742], ["O", 0.7283, 0.1191, 0.0314], ["Al", 0.4445, 0.0876, 0.347], ["O", 0.9019, 0.3666, 0.3362], ["Al", 0.6523, 0.314, 0.7777], ["O", 0.671, 0.7155, 0.3972], ["Al", 0.8814, 0.4352, 0.1909], ["O", 0.1971, 0.1298, 0.6291], ["O", 0.2652, 0.8346, 0.1404], ["Al", 0.8002, 0.0865, 0.894], ["La", 0.5711, 0.633, 0.647], ["O", 0.2474, 0.5593, 0.1728], ["O", 0.7582, 0.2121, 0.3774], ["O", 0.6971, 0.4576, 0.7337], ["O", 0.718, 0.9554, 0.4465], ["O", 0.5368, 0.147, 0.4656], ["Al", 0.8809, 0.2054, 0.2798], ["O", 0.8821, 0.3358, 0.5861], ["O", 0.6687, 0.4485, 0.3062], ["O", 0.9751, 0.1402, 0.6613], ["O", 0.5291, 0.2551, 0.7044], ["O", 0.7603, 0.4427, 0.0875], ["Al", 0.3594, 0.3515, 0.3444], ["Al", 0.6168, 0.7677, 0.1156], ["Al", 0.5261, 0.2775, 0.5505], ["O", 0.3934, 0.348, 0.4976], ["La", 0.0575, 0.6342, 0.9863], ["O", 0.8613, 0.2721, 0.1442], ["O", 0.6736, 0.7689, 0.9738], ["O", 0.0943, 0.744, 0.5723], ["O", 0.375, 0.7378, 0.3154], ["Al", 0.4864, 0.1643, 0.1474], ["O", 0.5113, 0.5994, 0.8326], ["Al", 0.8893, 0.6595, 0.7737], ["Al", 0.3161, 0.482, 0.0489], ["La", 0.2, 0.1402, 0.2173], ["O", 0.1014, 0.9214, 0.2896], ["O", 0.4794, 0.8266, 0.1005], ["O", 0.3872, 0.0094, 0.6543], ["O", 0.1346, 0.8533, 0.9616], ["O", 0.0947, 0.0264, 0.0939], ["Al", 0.1276, 0.7961, 0.7129], ["Al", 0.3857, 0.8217, 0.4416], ["O", 0.7772, 0.2197, 0.8003], ["Al", 0.1057, 0.8378, 0.4406], ["O", 0.8796, 0.8359, 0.3224], ["Al", 0.8438, 0.2109, 0.6622], ["O", 0.9966, 0.9501, 0.4787], ["O", 0.2378, 0.3545, 0.0825], ["O", 0.8612, 0.5939, 0.257], ["O", 0.7874, 0.5209, 0.4736], ["Al", 0.5632, 0.4695, 0.1935], ["O", 0.4318, 0.4767, 0.2868], ["O", 0.2018, 0.3487, 0.318], ["O", 0.4429, 0.1844, 0.9991], ["Al", 0.7974, 0.4607, 0.6152], ["Al", 0.7294, 0.5885, 0.3405], ["O", 0.9021, 0.5629, 0.6602], ["O", 0.654, 0.3566, 0.533], ["Al", 0.6861, 0.1031, 0.4582], ["O", 0.4498, 0.7753, 0.5702], ["O", 0.5798, 0.3028, 0.1328], ["O", 0.1583, 0.4123, 0.5832], ["O", 0.736, 0.9715, 0.8177], ["Al", 0.4075, 0.8629, 0.6903], ["Al", 0.9538, 0.7177, 0.2619], ["La", 0.3387, 0.7883, 0.9555], ["Al", 0.3925, 0.8801, 0.2154], ["Al", 0.158, 0.4276, 0.1911], ["Al", 0.2989, 0.4632, 0.5545], ["O", 0.7553, 0.7429, 0.7428], ["O", 0.283, 0.5762, 0.9282], ["O", 0.3781, 0.5229, 0.6681], ["La", 0.8598, 0.9369, 0.6251], ["Al", 0.7278, 0.8454, 0.3449], ["O", 0.378, 0.04, 0.1878], ["O", 0.0698, 0.7027, 0.3598], ["Al", 0.961, 0.9819, 0.3281], ["O", 0.1777, 0.0871, 0.8592], ["O", 0.251, 0.8886, 0.4884], ["O", 0.7549, 0.1116, 0.5946], ["O", 0.4531, 0.9313, 0.36], ["O", 0.016, 0.1453, 0.3342], ["Al", 0.1196, 0.8761, 0.1366], ["La", 0.0758, 0.249, 0.5035], ["O", 0.6186, 0.6213, 0.166], ["O", 0.2777, 0.8068, 0.7531], ["O", 0.6347, 0.3352, 0.9275], ["Al", 0.6677, 0.839, 0.839], ["O", 0.4695, 0.4728, 0.0589], ["O", 0.9476, 0.0525, 0.8925], ["Al", 0.7253, 0.2877, 0.067], ["La", 0.3584, 0.1698, 0.8056], ["O", 0.4119, 0.232, 0.2691], ["O", 0.59, 0.0883, 0.2321], ["O", 0.2697, 0.5563, 0.4379], ["O", 0.0329, 0.7086, 0.795], ["O", 0.0124, 0.7613, 0.1296]]}, "structure_after_r2scan": {"lattice_angstrom": [[11.196, -0.072, -0.119], [-0.072, 11.454, 0.064], [-0.119, 0.064, 11.712]], "sites_fractional": [["O", 0.8538, 0.0538, 0.2397], ["O", 0.0551, 0.93, 0.713], ["O", 0.8738, 0.5877, 0.9079], ["O", 0.7047, 0.8746, 0.1916], ["Al", 0.0826, 0.0755, 0.7428], ["Al", 0.0861, 0.996, 0.947], ["Al", 0.7632, 0.3662, 0.4137], ["Al", 0.3398, 0.5994, 0.3023], ["O", 0.0191, 0.4778, 0.1406], ["La", 0.6786, 0.5596, 0.9451], ["O", 0.2815, 0.1141, 0.4252], ["Al", 0.2727, 0.0305, 0.5516], ["La", 0.0201, 0.5619, 0.4976], ["O", 0.5101, 0.8555, 0.8101], ["Al", 0.4878, 0.3266, 0.9917], ["Al", 0.7242, 0.0285, 0.1575], ["Al", 0.3777, 0.513, 0.821], ["O", 0.3909, 0.3675, 0.8717], ["O", 0.7406, 0.1169, 0.0233], ["Al", 0.4241, 0.0917, 0.3578], ["O", 0.9089, 0.3685, 0.3363], ["Al", 0.6513, 0.311, 0.7815], ["O", 0.6695, 0.7165, 0.3939], ["Al", 0.876, 0.4398, 0.1949], ["O", 0.1959, 0.1291, 0.6416], ["O", 0.2682, 0.8333, 0.14], ["Al", 0.8085, 0.0877, 0.8871], ["La", 0.5647, 0.62, 0.6417], ["O", 0.2526, 0.5665, 0.1733], ["O", 0.7632, 0.2113, 0.3805], ["O", 0.6924, 0.4535, 0.7338], ["O", 0.7211, 0.9554, 0.4397], ["O", 0.5334, 0.1497, 0.4626], ["Al", 0.8824, 0.2086, 0.2797], ["O", 0.8774, 0.3343, 0.5771], ["O", 0.6753, 0.443, 0.3058], ["O", 0.9708, 0.1372, 0.656], ["O", 0.5302, 0.2531, 0.6999], ["O", 0.7442, 0.444, 0.0947], ["Al", 0.364, 0.3579, 0.3432], ["Al", 0.6223, 0.7671, 0.1175], ["Al", 0.527, 0.2764, 0.5497], ["O", 0.3941, 0.349, 0.4954], ["La", 0.0538, 0.6394, 0.9861], ["O", 0.8592, 0.2777, 0.1469], ["O", 0.6713, 0.7658, 0.9758], ["O", 0.0738, 0.7481, 0.571], ["O", 0.3829, 0.7436, 0.3206], ["Al", 0.485, 0.1609, 0.154], ["O", 0.5062, 0.6032, 0.8266], ["Al", 0.8817, 0.6526, 0.7721], ["Al", 0.3184, 0.4881, 0.0542], ["La", 0.1967, 0.1545, 0.2053], ["O", 0.1059, 0.9201, 0.2891], ["O", 0.4842, 0.8319, 0.1086], ["O", 0.3882, 0.0076, 0.6537], ["O", 0.1332, 0.8493, 0.9637], ["O", 0.0929, 0.0244, 0.0921], ["Al", 0.1208, 0.7939, 0.7094], ["Al", 0.3915, 0.8245, 0.4476], ["O", 0.7789, 0.2177, 0.7936], ["Al", 0.1046, 0.8365, 0.4406], ["O", 0.8873, 0.8353, 0.3298], ["Al", 0.8383, 0.2089, 0.6546], ["O", 0.0061, 0.9623, 0.4754], ["O", 0.2362, 0.3607, 0.0882], ["O", 0.8623, 0.5949, 0.2609], ["O", 0.7907, 0.5232, 0.4706], ["Al", 0.5764, 0.4641, 0.186], ["O", 0.4404, 0.4782, 0.2794], ["O", 0.2034, 0.3553, 0.3161], ["O", 0.4328, 0.1796, 0.0072], ["Al", 0.7871, 0.4553, 0.611], ["Al", 0.7241, 0.5897, 0.336], ["O", 0.8931, 0.5598, 0.6596], ["O", 0.6542, 0.3636, 0.5312], ["Al", 0.6828, 0.1003, 0.4522], ["O", 0.4581, 0.7803, 0.5779], ["O", 0.5762, 0.2986, 0.1315], ["O", 0.1512, 0.414, 0.57], ["O", 0.7481, 0.965, 0.8193], ["Al", 0.4067, 0.8623, 0.6956], ["Al", 0.9581, 0.7187, 0.2638], ["La", 0.3447, 0.7927, 0.9573], ["Al", 0.3945, 0.881, 0.2219], ["Al", 0.1568, 0.4368, 0.1935], ["Al", 0.2973, 0.4623, 0.5501], ["O", 0.7414, 0.7337, 0.7482], ["O", 0.2817, 0.5752, 0.9306], ["O", 0.3691, 0.516, 0.6711], ["La", 0.8613, 0.9352, 0.6148], ["Al", 0.7312, 0.8456, 0.3419], ["O", 0.3716, 0.042, 0.2008], ["O", 0.0777, 0.6998, 0.3608], ["Al", 0.9684, 0.9861, 0.3266], ["O", 0.1895, 0.0753, 0.8618], ["O", 0.2521, 0.8844, 0.494], ["O", 0.7447, 0.1081, 0.5913], ["O", 0.4529, 0.9387, 0.3675], ["O", 0.0244, 0.1505, 0.3265], ["Al", 0.1209, 0.8759, 0.1403], ["La", 0.083, 0.2389, 0.5008], ["O", 0.6237, 0.623, 0.1741], ["O", 0.2743, 0.8004, 0.7518], ["O", 0.6335, 0.3261, 0.9286], ["Al", 0.6653, 0.838, 0.8421], ["O", 0.4751, 0.4729, 0.054], ["O", 0.9641, 0.0662, 0.8792], ["Al", 0.7228, 0.284, 0.0655], ["La", 0.3642, 0.1622, 0.8035], ["O", 0.4106, 0.2322, 0.2748], ["O", 0.6012, 0.0858, 0.2202], ["O", 0.2883, 0.5581, 0.4357], ["O", 0.0267, 0.7078, 0.7945], ["O", 0.0086, 0.7631, 0.1317]]}, "run_times": ["r²SCAN and HSE06 on the channel's crystal in our DFT code (8 atoms): 44 s on 16 vCPUs (Intel Xeon).", "melt and quench of the insulator on the channel with PET-MAD, 10 runs (244 atoms): 980 to 1,365 s each on 16 vCPUs (AMD EPYC).", "r²SCAN relaxation of the stack in our DFT code, 10 runs (244 atoms): 279 to 849 s each on 16 vCPUs (AMD EPYC, Intel Xeon).", "melt, quench and vibrations of the glass with PET-MAD, on its energy's gradient, 6 runs (115 atoms): 4,424 to 4,764 s each on 4 vCPUs (AMD EPYC).", "r²SCAN relaxation of the glass in our DFT code, 6 runs (115 atoms): 152 to 346 s each on 16 vCPUs (Intel Xeon).", "levels of the glass in our DFT code, once with HSE06 and twice with dielectric-dependent PBE0, 6 runs (115 atoms): 181 to 581 s each on 16 vCPUs (AMD EPYC, Intel Xeon)."]}